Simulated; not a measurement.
{"formula": "C16H16N2O3", "space_group": "P-1", "property": "spin–orbit splittings at the band edges", "method": {"name": "r²SCAN with spin–orbit coupling", "program": "dft", "known_error": "In our tests on 11 semiconductors with no atom heavier than tellurium, r²SCAN's split-off energies were typically 5% under the measured ones (in Carrier and Wei, arXiv:cond-mat/0403409), while its gaps are usually too narrow, and its spin splittings have had only one test against measurement (Sakano et al., arXiv:1205.3005)."}, "notes": ["The bands, and so the gap, were made self-consistent with spin–orbit coupling, with no atom moved.", "The crystal has an inversion, which with time reversal keeps every level twofold, so no band's spins are split.", "Coordinates of k are in the reciprocal axes of the conventional cell.", "The remaining notes are on the crystal's structure and ground state.", "In a crystal of molecules, the gap in r²SCAN+rVV10 was typically 35 to 45% narrower than by G₀W₀ in our tests."], "structure": {"cell": {"a": 7.828, "b": 8.142, "c": 10.662, "alpha": 77.32, "beta": 73.07, "gamma": 78.93}, "sites": [["C", "2i", 0.0289, 0.1647, 0.0712], ["C", "2i", 0.0866, 0.5266, 0.2187], ["C", "2i", 0.0878, 0.2596, 0.5509], ["C", "2i", 0.095, 0.3868, 0.748], ["C", "2i", 0.1288, 0.3813, 0.1544], ["C", "2i", 0.1426, 0.2496, 0.6666], ["C", "2i", 0.1464, 0.1309, 0.4763], ["C", "2i", 0.1904, 0.0491, 0.106], ["C", "2i", 0.2321, 0.5864, 0.2399], ["C", "2i", 0.2584, 0.1058, 0.7039], ["C", "2i", 0.2557, 0.9844, 0.5187], ["C", "2i", 0.3116, 0.9721, 0.6338], ["C", "2i", 0.3484, 0.1486, 0.0651], ["C", "2i", 0.3902, 0.7023, 0.4974], ["C", "2i", 0.4055, 0.5101, 0.2057], ["C", "2i", 0.4495, 0.3625, 0.1455], ["H", "2i", -0.0003, 0.3698, 0.5173], ["H", "2i", 0.0491, 0.1957, 0.9633], ["H", "2i", 0.0948, 0.8923, 0.8865], ["H", "2i", 0.1221, 0.6087, 0.8567], ["H", "2i", 0.1038, 0.1395, 0.3868], ["H", "2i", 0.1598, 0.0003, 0.2132], ["H", "2i", 0.2039, 0.7011, 0.2823], ["H", "2i", 0.2263, 0.9398, 0.0549], ["H", "2i", 0.3065, 0.0978, 0.791], ["H", "2i", 0.3083, 0.6502, 0.595], ["H", "2i", 0.3948, 0.8603, 0.6701], ["H", "2i", 0.3909, 0.1873, 0.9568], ["H", "2i", 0.4079, 0.618, 0.4271], ["H", "2i", 0.4644, 0.0761, 0.0976], ["H", "2i", 0.5168, 0.5595, 0.2185], ["H", "2i", 0.522, 0.7166, 0.506], ["O", "2i", 0.2177, 0.4182, 0.7891], ["O", "2i", 0.3007, 0.8608, 0.4438], ["O", "2i", 0.3972, 0.7147, 0.8898], ["N", "2i", -0.0022, 0.6803, 0.8752], ["N", "2i", 0.3027, 0.3022, 0.1253]], "relaxed_in": "r²SCAN+rVV10", "starting_structure": "a measured one from the Crystallography Open Database"}, "values": {"r²SCAN_gap_without_the_coupling_eV": 2.69, "r²SCAN_gap_with_the_coupling_eV": 2.69, "valence_top_at": "zone-boundary point k = (0.5, 0.5, 0.5)", "conduction_bottom_at": "near k = (0.46, 0.17, 0.54)", "valence_spin_splitting_meV": 0, "valence_spin_splitting_coefficient_α_eV_Å": 0, "conduction_spin_splitting_meV": 0, "conduction_spin_splitting_coefficient_α_eV_Å": 0}, "ground_state": {"method": "r²SCAN+rVV10", "program": "dft", "energy_above_hull_meV_per_atom": 184, "magnetic_order": "none"}, "notes_on_the_results": {"notes": ["Without the coupling, neither edge is a threefold level that lies clear of the other bands, so no split-off energy is given.", "The remaining notes are on the crystal's structure and ground state.", "Its volume ends 7% smaller than in the measured structure from which it began. The calculation leaves out thermal and zero-point expansion."]}, "run_times": {"this_property": ["r²SCAN single point, 2 runs (74 atoms): 11 s (18 k-points) and 54 s (75 k-points) on 16 vCPUs (Intel Xeon).", "r²SCAN single point with band energies, 2 runs (74 atoms, 18 k-points): 33 s (bands at 78 k-points) and 46 s (bands at 60 k-points) on 16 vCPUs (Intel Xeon).", "r²SCAN+SOC single point with band energies (74 atoms, 18 k-points, with a search for the band edges over many further k-points): 57 s on 16 vCPUs (Intel Xeon).", "Together these used 54 vCPU-minutes."]}}